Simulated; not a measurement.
{"formula": "MgTa2O6", "space_group": "P321", "property": "elastic stiffness", "method": {"name": "r²SCAN, from the stresses under strains of about 1% with the atoms relaxed, at 0 K", "program": "dft", "known_error": "In our tests of r²SCAN on semiconductors and insulators without moments, the bulk modulus was typically 6% from the measured one (167 crystals), and the shear modulus 4%, mostly too high (57)."}, "notes": ["The constants are the independent ones, in Voigt's notation, with x along a and y in the plane of a and b.", "The first three moduli are a polycrystal's, as Hill's means of Reuss's and Voigt's bounds, and they give the sound speeds and the Debye temperature. The hydrostatic bulk modulus is a single crystal's, in the limit of zero pressure. The minimum conductivity is Cahill's estimate of what vibrations alone would carry in the same solid fully disordered, at high temperature, and isn't the crystal's.", "An elastically stable crystal can still have unstable vibrations.", "The values leave out spin–orbit coupling.", "The remaining notes are on the crystal's structure and ground state.", "In a wide-gap oxide of Ti, V, Nb, Ta, Mo or W, the gap in r²SCAN is typically 0 to 15% below the measured edge of absorption, by our tests."], "values": {"bulk_modulus_GPa": 208, "shear_modulus_GPa": 114, "young_modulus_GPa": 289, "poisson_ratio": 0.27, "elastically_stable": true, "elastic_constants_GPa": {"C11": 335, "C12": 123, "C13": 154, "C33": 345, "C44": 140, "C14": 2.8}, "density_g_per_cm3": 8.09, "hydrostatic_bulk_modulus_GPa": 208, "bulk_modulus_bounds_GPa": [208, 208], "shear_modulus_bounds_GPa": [112, 116], "universal_anisotropy_index": 0.17, "bulk_over_shear_modulus": 1.82, "young_moduli_along_x_y_z_GPa": [255, 255, 242], "linear_compressibilities_along_x_y_z_per_TPa": [1.73, 1.73, 1.36], "longitudinal_sound_speed_km_per_s": 6.67, "transverse_sound_speed_km_per_s": 3.76, "mean_sound_speed_km_per_s": 4.18, "debye_temperature_K": 560, "minimum_lattice_thermal_conductivity_W_per_m_K": 1.6}, "measured": ["Measured on MgTa2O6 (P42/mnm): bulk modulus 205.8 GPa (powder, high-pressure synchrotron X-ray diffraction)."], "structure": {"cell": {"a": 8.681, "c": 4.549}, "sites": [["Mg", "1a", 0, 0, 0], ["Mg", "2d", "1/3", "2/3", 0.4937], ["Ta", "3e", 0.636, 0, 0], ["Ta", "3f", 0.301, 0, 0.5], ["O", "6g", 0.1017, 0.5414, 0.7379], ["O", "6g", 0.1095, 0.8793, 0.7647], ["O", "6g", 0.2109, 0.779, 0.2584]], "relaxed_in": "r²SCAN", "starting_structure": "a calculated one from the Alexandria database"}, "ground_state": {"method": "r²SCAN", "program": "dft", "energy_above_hull_meV_per_atom": 20, "magnetic_order": "none"}, "notes_on_the_results": {"notes": ["The remaining notes are on the crystal's structure and ground state.", "The crystal lies 20 meV per atom above another structure of this formula, one built by analogy with a form of CdTa₂O₆, in space group Pbcn.", "Another structure of this formula, a measured one (COD 2002433) in space group P4_2/mnm, lies 14 meV per atom below the crystal."]}, "run_times": {"this_property": ["r²SCAN relaxation in a fixed cell for the elastic constants, 5 runs (27 atoms, 84 k-points): from 12 s (1 step) to 68 s (6 steps) on 16 vCPUs (AMD EPYC), summing to 3.8 min."]}}